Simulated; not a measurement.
{"formula": "RbKPuCl6", "space_group": "P-31c", "property": "refractive index and optical absorption", "method": {"name": "r²SCAN+rVV10 by independent particles, moved to HSE06's gap, without excitons, local fields, phonons or spin–orbit coupling", "program": "dft", "known_error": "We have no test on magnets, and in our tests on 54 other crystals with direct gaps over 1.2 eV, it missed the refractive index measured below the gap by 3% on average."}, "notes": ["Spin–orbit coupling, which is left out, splits a partly filled f shell, and may change the gap and this spectrum markedly.", "The onsets share the error of HSE06's gap. We have no test on such magnets, and in our tests on four magnetic dioxides of actinides HSE06 missed the measured gap by 0.3 eV on average.", "The remaining notes are on the crystal's structure and ground state.", "A partly filled 5f shell has several states in r²SCAN, and a calculation can end in one that is up to 0.1 eV per atom above the lowest, with another gap and another ranking of the magnetic orders.", "r²SCAN puts the filled 5f levels of plutonium too high and the empty ones too low, so the real gap may be much wider than r²SCAN's, as it was by 1.5 to 2 eV in our tests of three dioxides.", "r²SCAN+rVV10 can choose the wrong magnetic order, or give one to a crystal that really has none."], "caution": "Some of these results are doubtful; see the notes after them.", "values": {"refractive_index_at_long_wavelengths": 1.64, "electronic_permittivity": 2.69, "refractive_index_at_589_nm": 1.67, "refractive_index_at_589_nm_by_polarisation": {"across c": 1.68, "along c": 1.65}, "birefringence_at_long_wavelengths": 0.04, "birefringence_at_589_nm": 0.047, "abbe_number": 26, "onset_of_direct_absorption_at_1_per_μm_eV": 3.67, "onset_above_band_gap_eV": 0.79, "onset_of_direct_absorption_at_10_per_μm_eV": 4.08, "direct_absorption_at_589_nm_per_μm": 0, "efficiency_of_an_ideal_solar_cell_0.5_μm_thick_by_direct_absorption_percent": 1.6}, "structure": {"cell": {"a": 7.701, "c": 12.08}, "sites": [["Rb", "2b", 0, 0, 0], ["K", "2c", "1/3", "2/3", 0.25], ["Pu", "2d", "2/3", "1/3", 0.25], ["Cl", "12i", 0.0493, 0.3915, 0.6289]], "relaxed_in": "r²SCAN+rVV10", "starting_structure": "a calculated one from the Alexandria database"}, "ground_state": {"method": "r²SCAN+rVV10", "program": "dft", "energy_above_hull_meV_per_atom": 40, "magnetic_order": "ferromagnetic", "kind_of_order_is_decided_in_this_method": false}, "notes_on_the_results": {"notes": ["Every transition is moved up by 1.64 eV, which makes the least direct gap 2.89 eV, as in HSE06. That is also its band gap, to within 0.02 eV.", "The transition across r²SCAN+rVV10's least direct gap, at Γ, is forbidden or nearly so: its Kane energy 2|p|²/m is under 0.01 eV. The first transition at that point whose mean Kane energy is 1 eV or more lies 2.98 eV higher.", "Direct absorption that is under 1 per μm, but can still matter in a thick piece, begins at the least direct gap of 2.89 eV.", "Some polarisation reaches 1 per μm at 2.95 eV, but from 3.25 to 3.66 eV none does, and only at 3.73 eV do they all. By axis, it is first reached at 3.68 eV across c and 3.67 eV along c. In between, the strongest absorption falls back to 0.01 per μm, at 3.06 eV.", "Up to 10 eV, the mean ε₂, smoothed by 0.1 eV, has peaks of 0.84 at 4.2 eV, 2.1 at 6.0 eV, 2.7 at 7.3 eV and 3.1 at 9.0 eV.", "Sunlight (AM1.5G) offers 2.5 mA/cm² above the band gap of 2.88 eV, of which a film 500 nm thick on a mirror, with no reflection at its front, absorbs 0.7. With only the radiative loss of a perfect absorber with that gap, a film's efficiency would be 1.6%. That is as uncertain as the absorption near the edge.", "The shift exceeds the gap that it corrects, so the strength of the absorption near the edge is uncertain. Where that absorption is strong, the index is uncertain too, even at long wavelengths. In a magnet one shift for all transitions is crude, and those within an ion's own shell, which colour many such crystals, are missing. Its magnetic order, with its orbitals, has less symmetry than the given structure, and so adds to any difference between polarisations. Domains, or warmth, would average that part out. With Pu, spin–orbit coupling could lower the edge by anything from almost nothing to about 1.2 eV, and no value from this spectrum is corrected for that. If p, d or f levels of Pu form a band edge, spin–orbit coupling mixes them, which can brighten a weak or forbidden transition, though not one that parity forbids, and can shrink the spread between polarisations. r²SCAN+rVV10 misplaces the f levels of Pu, so the transitions from or to them are unreliable.", "The order of its spins splits polarisations that the given structure makes alike, so the spread of the onsets is unsure, and the birefringence may owe something to that order.", "A weaker band lies below the main absorption, and the onset at 1 per μm may be either's.", "The remaining notes are on the crystal's structure and ground state.", "The ground state's moments on plutonium are the spins alone, without the orbital moments that spin–orbit coupling brings. The real moments on plutonium, and their order, may be quite different, or they may vanish.", "The magnetic order is undecided, since the lowest states are too close to rank with confidence.", "A distortion to a lower symmetry strains the crystal by up to 1.1% and shifts atoms by up to 0.04 Å, which is averaged out in the structure that is given.", "The magnetic order is in doubt, since the runs that ranked the orders may have filled the orbitals differently."]}, "run_times": {"this_property": ["HSE06 single point with band energies, 2 runs (18 atoms, 18 k-points, bands at 4 k-points, spin-polarised): 6.8 to 13 min each on 32 vCPUs (Intel Xeon).", "PBEsol+U single point, 2 runs (18 atoms, 4 k-points, spin-polarised): 18 to 23 s each on 4 vCPUs (Intel Xeon).", "PBEsol+U search for the lowest filling of the orbitals (18 atoms, 4 k-points, spin-polarised, light settings): 3.3 min on 4 vCPUs (Intel Xeon).", "r²SCAN+rVV10 single point with independent-particle optics, 2 runs (18 atoms, 60 k-points, spin-polarised): 2.1 min (1 k-point for the optics, 54 empty bands) and 19 min (130 empty bands, k·p interpolation between the k-points) on 16 vCPUs.", "Together these used 16 vCPU-hours."]}}